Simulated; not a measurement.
{"series": "The ions of Hf(NH2)ₙ, in the gas", "what_changes": "the number of NH2 ligands, n", "about": "These values are gathered from the members' own records, and the series may have further members that aren't given here. A pair of members is compared in the methods that have both. The methods disagree on it if two put it in opposite orders, each by more than any stated margin, and it's otherwise too close to tell if one is within that margin. Signs are counted likewise. A percentage is null where the mean size is within the margin. Agreement between methods doesn't show that they're right.", "quantities": [{"quantity": "the vertical ionisation energy, in eV", "methods_and_checks": ["Single points in PySCF, in a triple-zeta basis with diffuse functions (quadruple zeta for CCSD(T)), on ωB97X-D3(BJ) structures, with a shared spin–orbit shift and, unless the value is vertical, zero-point energy. A member may never have been made. The check that follows covers only the members that are marked as within it. On 24 measured vertical ionisation energies of transition metals' compounds (d⁰ and d¹⁰ halides and oxides, metallocenes and two carbonyls), ωB97M-V is off by a mean of 0.22 eV (2.3%), which passes the limit of 5% that was set beforehand, as do its trends."], "members": [{"member": "Hf(NH2)", "note": "In ωB97M-V, Hf(NH2)⁺ at the neutral's structure is a mixture of spins (⟨S²⟩ is 0.25, against 0.00 for a pure singlet), and no energy is corrected for that.", "ωB97M-V": 6.36, "PBE0-D3(BJ)": 6.36, "r²SCAN-D4": 6.3, "B2GP-PLYP-D3(BJ)": 6.36, "CCSD(T)": 6.4}, {"member": "Hf(NH2)2", "ωB97M-V": 6.63, "PBE0-D3(BJ)": 6.4, "r²SCAN-D4": 6.26, "B2GP-PLYP-D3(BJ)": 6.5, "CCSD(T)": 6.69}, {"member": "Hf(NH2)3", "ωB97M-V": 5.91, "PBE0-D3(BJ)": 5.97, "r²SCAN-D4": 6.02, "B2GP-PLYP-D3(BJ)": 5.9, "CCSD(T)": 5.95}, {"member": "Hf(NH2)4", "ωB97M-V": 9.04, "PBE0-D3(BJ)": 8.51, "r²SCAN-D4": 8.16, "B2GP-PLYP-D3(BJ)": 8.9, "CCSD(T)": 9.06}], "agreement": {"margin": 0.05, "all methods": {"on_each_member's_sign": {"agree": 4, "disagree": 0}, "on_each_pair's_order": {"agree": 5, "disagree": 0, "too_close_to_tell": 1}}, "PBE0-D3(BJ) against ωB97M-V": {"on_each_member's_sign": {"agree": 4, "disagree": 0}, "on_each_pair's_order": {"agree": 5, "disagree": 0, "too_close_to_tell": 1}, "mean_difference": -0.175, "mean_absolute_difference_as_percent_of_the_mean_size": 2.9, "mean_absolute_difference_in_changes_between_members_as_percent_of_their_mean_size": 20.7}, "r²SCAN-D4 against ωB97M-V": {"on_each_member's_sign": {"agree": 4, "disagree": 0}, "on_each_pair's_order": {"agree": 5, "disagree": 0, "too_close_to_tell": 1}, "mean_difference": -0.3, "mean_absolute_difference_as_percent_of_the_mean_size": 5.1, "mean_absolute_difference_in_changes_between_members_as_percent_of_their_mean_size": 34.0}, "B2GP-PLYP-D3(BJ) against ωB97M-V": {"on_each_member's_sign": {"agree": 4, "disagree": 0}, "on_each_pair's_order": {"agree": 6, "disagree": 0}, "mean_difference": -0.07, "mean_absolute_difference_as_percent_of_the_mean_size": 1.0, "mean_absolute_difference_in_changes_between_members_as_percent_of_their_mean_size": 5.6}, "CCSD(T) against ωB97M-V": {"on_each_member's_sign": {"agree": 4, "disagree": 0}, "on_each_pair's_order": {"agree": 6, "disagree": 0}, "mean_difference": 0.04, "mean_absolute_difference_as_percent_of_the_mean_size": 0.6, "mean_absolute_difference_in_changes_between_members_as_percent_of_their_mean_size": 1.2}}}, {"quantity": "the adiabatic ionisation energy, in eV", "methods_and_checks": ["Single points in PySCF, in a triple-zeta basis with diffuse functions (quadruple zeta for CCSD(T)), on ωB97X-D3(BJ) structures, with a shared spin–orbit shift and, unless the value is vertical, zero-point energy. A member may never have been made. Each ion has the lowest form that any start reached. Other isomers weren't searched for, and may lie lower. The check that follows covers only the members that are marked as within it. On 23 measured adiabatic ionisation energies of transition metals' compounds (small oxides, carbonyls, Cp compounds and three monofluorides), ωB97M-V is off by a mean of 0.22 eV (2.9%), which passes the limit of 5% that was set beforehand, as do its trends."], "members": [{"member": "Hf(NH2)", "note": "In ωB97M-V, Hf(NH2)⁺ is a mixture of spins (⟨S²⟩ is 0.18, against 0.00 for a pure singlet), and no energy is corrected for that.", "ωB97M-V": 6.25, "PBE0-D3(BJ)": 6.25, "r²SCAN-D4": 6.21, "B2GP-PLYP-D3(BJ)": 6.27, "CCSD(T)": 6.32}, {"member": "Hf(NH2)2", "ωB97M-V": 6.36, "PBE0-D3(BJ)": 6.1, "r²SCAN-D4": 5.88, "B2GP-PLYP-D3(BJ)": 6.26, "CCSD(T)": 6.47}, {"member": "Hf(NH2)3", "ωB97M-V": 5.76, "PBE0-D3(BJ)": 5.79, "r²SCAN-D4": 5.83, "B2GP-PLYP-D3(BJ)": 5.78, "CCSD(T)": 5.86}, {"member": "Hf(NH2)4", "ωB97M-V": 8.31, "PBE0-D3(BJ)": 8.03, "r²SCAN-D4": 7.88, "B2GP-PLYP-D3(BJ)": 8.26, "CCSD(T)": 8.33}], "agreement": {"margin": 0.05, "all methods": {"on_each_member's_sign": {"agree": 4, "disagree": 0}, "on_each_pair's_order": {"agree": 4, "disagree": 1, "too_close_to_tell": 1}}, "PBE0-D3(BJ) against ωB97M-V": {"on_each_member's_sign": {"agree": 4, "disagree": 0}, "on_each_pair's_order": {"agree": 5, "disagree": 1}, "mean_difference": -0.128, "mean_absolute_difference_as_percent_of_the_mean_size": 2.1, "mean_absolute_difference_in_changes_between_members_as_percent_of_their_mean_size": 15.3}, "r²SCAN-D4 against ωB97M-V": {"on_each_member's_sign": {"agree": 4, "disagree": 0}, "on_each_pair's_order": {"agree": 4, "disagree": 1, "too_close_to_tell": 1}, "mean_difference": -0.22, "mean_absolute_difference_as_percent_of_the_mean_size": 3.8, "mean_absolute_difference_in_changes_between_members_as_percent_of_their_mean_size": 26.3}, "B2GP-PLYP-D3(BJ) against ωB97M-V": {"on_each_member's_sign": {"agree": 4, "disagree": 0}, "on_each_pair's_order": {"agree": 5, "disagree": 0, "too_close_to_tell": 1}, "mean_difference": -0.0275, "mean_absolute_difference_as_percent_of_the_mean_size": 0.7, "mean_absolute_difference_in_changes_between_members_as_percent_of_their_mean_size": 5.5}, "CCSD(T) against ωB97M-V": {"on_each_member's_sign": {"agree": 4, "disagree": 0}, "on_each_pair's_order": {"agree": 6, "disagree": 0}, "mean_difference": 0.075, "mean_absolute_difference_as_percent_of_the_mean_size": 1.1, "mean_absolute_difference_in_changes_between_members_as_percent_of_their_mean_size": 3.9}}}, {"quantity": "the adiabatic electron affinity, in eV", "methods_and_checks": ["Single points in PySCF, in a triple-zeta basis with diffuse functions (quadruple zeta for CCSD(T)), on ωB97X-D3(BJ) structures, with a shared spin–orbit shift and, unless the value is vertical, zero-point energy. A member may never have been made. Each ion has the lowest form that any start reached. Other isomers weren't searched for, and may lie lower. The check that follows covers only the members that are marked as within it. On 36 measured adiabatic electron affinities of transition metals' compounds (mostly oxides and carbonyls, with only two halides), ωB97M-V is off by a mean of 0.20 eV (9.8%), which passes the limit of 12% that was set beforehand, as do its trends."], "members": [{"member": "Hf(NH2)", "note": "The lowest form found of Hf(NH2)⁻ doesn't hold its electron in ωB97M-V."}, {"member": "Hf(NH2)2", "note": "Hf(NH2)2⁻ holds its electron so weakly that more diffuse functions might bind it markedly more.", "ωB97M-V": 0.05, "PBE0-D3(BJ)": 0.21, "r²SCAN-D4": 0.43, "B2GP-PLYP-D3(BJ)": 0.08, "CCSD(T)": 0.11}, {"member": "Hf(NH2)3", "ωB97M-V": 0.2, "PBE0-D3(BJ)": 0.15, "r²SCAN-D4": 0.08, "B2GP-PLYP-D3(BJ)": 0.32, "CCSD(T)": 0.42}, {"member": "Hf(NH2)4", "note": "No form of Hf(NH2)4⁻ was found that holds its electron and lies less than 1 eV above Hf(NH2)4, in ωB97X-D3(BJ) and without zero-point energy."}], "agreement": {"margin": 0.05, "all methods": {"on_each_member's_sign": {"agree": 1, "disagree": 0, "too_close_to_tell": 1}, "on_each_pair's_order": {"agree": 0, "disagree": 1}}, "PBE0-D3(BJ) against ωB97M-V": {"on_each_member's_sign": {"agree": 1, "disagree": 0, "too_close_to_tell": 1}, "on_each_pair's_order": {"agree": 0, "disagree": 1}, "mean_difference": 0.055, "mean_absolute_difference_as_percent_of_the_mean_size": 84.0, "mean_absolute_difference_in_changes_between_members_as_percent_of_their_mean_size": 140.0}, "r²SCAN-D4 against ωB97M-V": {"on_each_member's_sign": {"agree": 1, "disagree": 0, "too_close_to_tell": 1}, "on_each_pair's_order": {"agree": 0, "disagree": 1}, "mean_difference": 0.13, "mean_absolute_difference_as_percent_of_the_mean_size": 200.0, "mean_absolute_difference_in_changes_between_members_as_percent_of_their_mean_size": 333.3}, "B2GP-PLYP-D3(BJ) against ωB97M-V": {"on_each_member's_sign": {"agree": 1, "disagree": 0, "too_close_to_tell": 1}, "on_each_pair's_order": {"agree": 1, "disagree": 0}, "mean_difference": 0.075, "mean_absolute_difference_as_percent_of_the_mean_size": 60.0, "mean_absolute_difference_in_changes_between_members_as_percent_of_their_mean_size": 60.0}, "CCSD(T) against ωB97M-V": {"on_each_member's_sign": {"agree": 1, "disagree": 0, "too_close_to_tell": 1}, "on_each_pair's_order": {"agree": 1, "disagree": 0}, "mean_difference": 0.14, "mean_absolute_difference_as_percent_of_the_mean_size": 112.0, "mean_absolute_difference_in_changes_between_members_as_percent_of_their_mean_size": 106.7}}}, {"quantity": "the peak of the total cross section for ionisation by electrons, in Å²", "methods_and_checks": ["The binary-encounter-Bethe (BEB) model, on PySCF's Hartree–Fock orbitals with its threshold moved to DFT's ionisation energy, or on G₀W₀'s levels from ωB97X-D3(BJ). Both have core potentials beyond Ne. On 1 measured peak cross section of a transition metal's compound, BEB on Hartree–Fock's levels is off by 0.30 Å² (2.0%), but that is too few to judge."], "members": [{"member": "Hf(NH2)", "BEB on Hartree–Fock's levels": 9.58, "BEB on G₀W₀'s levels": 10.2}, {"member": "Hf(NH2)2", "BEB on Hartree–Fock's levels": 10.8, "BEB on G₀W₀'s levels": 12.1}, {"member": "Hf(NH2)3", "BEB on Hartree–Fock's levels": 12.8, "BEB on G₀W₀'s levels": 14.7}, {"member": "Hf(NH2)4", "BEB on Hartree–Fock's levels": 15.0, "BEB on G₀W₀'s levels": 16.9}], "agreement": {"BEB on G₀W₀'s levels against BEB on Hartree–Fock's levels": {"on_each_member's_sign": {"agree": 4, "disagree": 0}, "on_each_pair's_order": {"agree": 6, "disagree": 0}, "mean_difference": 1.43, "mean_absolute_difference_as_percent_of_the_mean_size": 11.9, "mean_absolute_difference_in_changes_between_members_as_percent_of_their_mean_size": 24.3}}}, {"quantity": "the mean static electronic polarisability, in Å³", "methods_and_checks": ["ωB97M-V without its VV10 term, in PySCF, with all electrons in x2c-TZVPPall and diffuse functions. The polarisability is the electronic part alone, from the dipole in small static fields. The check that follows covers only the members that are marked as within it. On 16 measured polarisabilities (of hydrides, halides, three metallocenes and OsO4), ωB97M-V is off by a mean of 0.31 Å³ (3.6%), which passes the limit of 6% that was set beforehand, as do its trends."], "members": [{"member": "Hf(NH2)", "ωB97M-V": 15.1}, {"member": "Hf(NH2)2", "ωB97M-V": 14.6}, {"member": "Hf(NH2)3", "ωB97M-V": 12.5}, {"member": "Hf(NH2)4", "ωB97M-V": 11.9}]}]}